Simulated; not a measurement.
{"formula": "K2Te", "space_group": "Fm-3m", "property": "relaxed structure and ground state", "method": {"name": "r²SCAN", "program": "VASP 6.6.1", "in_general": "The crystal is relaxed with density functional theory in VASP, a plane-wave PAW code, using r²SCAN, a meta-GGA functional, with spin. DFT starts from a learned potential's guess (PET-MAD or PET-OMat) where that lies near the starting structure, and from the starting structure too where the guess goes far. A few collinear magnetic orders are tried wherever a moment survives, and the relaxation keeps the starting symmetry unless such an order lowers it. All this is at 0 K, for perfectly ordered crystals, without zero-point energy, spin–orbit coupling, a Hubbard U or long-range dispersion forces. VASP gives the energies, forces and stresses, and our own optimiser moves the atoms and the cell, with the stress corrected for the finite cutoff.", "caveats": ["Spin–orbit coupling, which is left out, may narrow this gap. In our tests on 257 tellurides, pooled over methods from PBE and r²SCAN to hybrids and G₀W₀, it took 0.2 eV off the gap in the median, and up to 0.6."]}, "structure": {"cell": {"a": 8.18}, "sites": [["K", "8c", 0.25, 0.25, 0.25], ["Te", "4a", 0, 0, 0]], "relaxed_in": "r²SCAN", "starting_structure": "a measured one from the Crystallography Open Database", "before_relaxation": {"space_group": "Fm-3m", "cell": {"a": 8.152}, "sites": [["K", "8c", 0.25, 0.25, 0.25], ["Te", "4a", 0, 0, 0]]}}, "values": {"volume_Å3_per_atom": 45.6, "density_g_per_cm3": 2.5, "formation_energy_eV_per_atom": -1.229, "cohesive_energy_eV_per_atom": 2.55, "band_gap_eV": 2.6, "least_direct_gap_eV": 2.65, "magnetic_order": "none"}, "measured": ["Measured at an unlisted temperature: a = 8.152 Å (Zintl et al., Zeitschrift für Elektrochemie und angewandte physikalische Chemie 40, 588, 1934; COD 1011377). Cells that old were often given in kX units, and so may be 0.2% too short. The relaxed volume is 1.0% larger."], "notes_on_the_results": {"notes": ["Relaxed K₂Te: space group Fm-3m, 3 atoms in the primitive cell, 45.60 Å³ per atom, 2.50 g/cm³", "Neighbours: K has 4 Te at 3.54 Å [KTe₄ tetrahedron]. Te has 8 K at 3.54 Å [TeK₈ cube].", "Formation energy: −1.229 eV per atom, from bcc K (space group Im-3m) and trigonal Te (space group P3_121).", "Magnetism: no moments survive from a start with parallel spins.", "Band gap (r²SCAN): 2.60 eV, indirect, from L to Γ. The least direct gap is 2.65 eV, at Γ. Spin–orbit coupling, which is left out, may narrow this gap. In our tests on 257 tellurides, pooled over methods from PBE and r²SCAN to hybrids and G₀W₀, it took 0.2 eV off the gap in the median, and up to 0.6."]}, "run_times": {"this_calculation": ["VASP, r²SCAN single point (3 atoms, 4×4×4 k-mesh, spin-polarised, light settings): 50 s on 4 vCPUs (AMD EPYC).", "The learned potential PET-OMat, finite-difference Hessian to precondition DFT's relaxation, 2 runs (3 atoms): 9 to 15 s each on 4 vCPUs (AMD EPYC).", "VASP, r²SCAN relaxation, 2 runs (3 atoms, 3 steps): 79 s (5×5×5 k-mesh) and 89 s (4×4×4 k-mesh) on 4 vCPUs (AMD EPYC).", "VASP, r²SCAN single point with band energies (3 atoms, 4×4×4 k-mesh, bands at 45 k-points): 75 s on 4 vCPUs (AMD EPYC).", "Together these used 21 vCPU-minutes."]}}